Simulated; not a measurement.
{"formula": "C14H10N2O2", "space_group": "P-1", "property": "relaxed structure and formation energy", "method": {"name": "r²SCAN+rVV10", "program": "dft", "known_error": "On molecular and organic crystals with hydrogen in our tests, none with a Hubbard U, it put 14 formation energies 0.1 eV per atom below their measured enthalpies, and made volumes 5% too small, on average. Its competing phases and elements may have used any of our builds. Put on one zero, their energies agreed within 0.13 meV per atom in nine of ten, but about one magnetic run in fifty ended in another state."}, "notes": ["The hull is built from a list of measured and predicted phases of these elements, in the same method. Most of those were relaxed by a learned potential and then loosely by DFT, which in a few left the potential's cell as it was.", "The formation energy leaves out zero-point energy, which matters with so much hydrogen.", "The cohesive energy is relative to free atoms, and not to free molecules.", "An organic compound can lie far above the hull and still keep, since its bonds change only over high barriers.", "The groups are judged by their atoms' distances, and leave out bonds to metals.", "A label such as C1 counts that element's sites, in the structure's order.", "The formation energy is relative to graphite, H₂ molecules, O₂ molecules and N₂ molecules.", "Our list of phases has no other structure of this formula, so none was compared."], "caution": "Some of these results are doubtful; see the notes after them.", "values": {"formation_energy_eV_per_atom": -0.089, "energy_above_hull_meV_per_atom": 248, "cohesive_energy_eV_per_atom": 5.32, "band_gap_eV": 1.89, "gap_is_direct": false, "least_direct_gap_eV": 1.91, "density_g_per_cm3": 1.48, "volume_Å3_per_atom": 9.52, "magnetic_order": "none", "covalent_groups_of_non_metals_per_formula_unit": {"C14H10N2O2": 1}, "dimensions_of_bonding": 0, "is_polar": false, "nearest_neighbours_Å": {"C–H": 1.08, "C–N": 1.16, "C–O": 1.21, "C–C": 1.37}, "neighbours": {"C1, C2, C4 and C14": "1 H at 1.08 Å and 2 C at 1.37 to 1.40 Å (C–C–C 118 to 121°)", "C3": "1 H at 1.08 Å, 1 N at 1.36 Å and 1 C at 1.37 Å (N–C–C 120°)", "C5": "2 H at 1.09 and 1.10 Å (106° apart) and 2 C at 1.48 and 1.53 Å (C–C–C 114°)", "C6 and C7": "2 C at 1.37 to 1.48 Å and 1 N at 1.39 to 1.40 Å", "C8": "3 H at 1.09 Å and 1 C at 1.53 Å", "C9": "1 N at 1.16 Å and 1 C at 1.41 Å (N–C–C 179°)", "C10 and C13": "3 C at 1.38 to 1.45 Å", "C11": "1 O at 1.35 Å and 2 C at 1.37 and 1.42 Å", "C12": "2 O at 1.21 and 1.39 Å and 1 C at 1.45 Å", "H1, H2, H3, H4, H5, H6, H7, H8, H9 and H10": "1 C at 1.08 to 1.10 Å", "O1": "1 C at 1.21 Å", "O2": "2 C at 1.35 and 1.39 Å (120° apart)", "N1": "3 C (1 at 1.36, 1 at 1.39 and 1 at 1.40 Å)", "N2": "1 C at 1.16 Å"}, "lowest_mixture_of_other_formulas": [{"formula": "NH3·H2O", "space_group": "Pbca", "share_of_atoms": 0.5, "formation_energy_eV_per_atom": -0.675}, {"formula": "C", "share_of_atoms": 0.5}], "energy_above_that_mixture_meV_per_atom": 248}, "structure": {"cell": {"a": 8.011, "b": 8.831, "c": 8.896, "alpha": 120.05, "beta": 100.33, "gamma": 89.68}, "sites": [["C", "2i", 0.0177, 0.2023, 0.306], ["C", "2i", 0.0393, 0.7059, 0.7815], ["C", "2i", 0.0525, 0.9647, 0.7564], ["C", "2i", 0.1679, 0.7845, 0.9313], ["C", "2i", 0.222, 0.3358, 0.9237], ["C", "2i", 0.2397, 0.9535, 0.993], ["C", "2i", 0.2652, 0.2098, 0.9854], ["C", "2i", 0.2944, 0.3016, 0.7624], ["C", "2i", 0.3087, 0.7814, 0.4524], ["C", "2i", 0.3693, 0.0708, 0.1379], ["C", "2i", 0.3819, 0.2246, 0.1258], ["C", "2i", 0.3975, 0.6351, 0.618], ["C", "2i", 0.4143, 0.789, 0.601], ["C", "2i", 0.4705, 0.0653, 0.2778], ["H", "2i", 0.0192, 0.4255, 0.2697], ["H", "2i", 0.0098, 0.0435, 0.6979], ["H", "2i", 0.083, 0.3349, 0.8938], ["H", "2i", 0.1194, 0.2622, 0.422], ["H", "2i", 0.2137, 0.7197, 0.0046], ["H", "2i", 0.2528, 0.1688, 0.65], ["H", "2i", 0.2539, 0.3945, 0.7197], ["H", "2i", 0.2705, 0.467, 0.0358], ["H", "2i", 0.4337, 0.317, 0.7942], ["H", "2i", 0.4595, 0.9532, 0.2953], ["O", "2i", 0.2986, 0.5054, 0.5186], ["O", "2i", 0.4965, 0.3645, 0.2403], ["N", "2i", 0.1795, 0.0413, 0.9034], ["N", "2i", 0.223, 0.7767, 0.3297]], "relaxed_in": "r²SCAN+rVV10", "before_relaxation": {"source": "a measured one from the Crystallography Open Database", "space_group": "P-1", "cell": {"a": 8.189, "b": 9.036, "c": 9.095, "alpha": 119.31, "beta": 101.54, "gamma": 90.44}, "sites": [["C", "2i", 0.0172, 0.1985, 0.2998], ["C", "2i", 0.0408, 0.7139, 0.7876], ["C", "2i", 0.0514, 0.9628, 0.7585], ["C", "2i", 0.1685, 0.7911, 0.9337], ["C", "2i", 0.2238, 0.3294, 0.9223], ["C", "2i", 0.2406, 0.9571, 0.9943], ["C", "2i", 0.2657, 0.2064, 0.9844], ["C", "2i", 0.2931, 0.2998, 0.7687], ["C", "2i", 0.3096, 0.78, 0.4556], ["C", "2i", 0.3698, 0.073, 0.1365], ["C", "2i", 0.3809, 0.2212, 0.1228], ["C", "2i", 0.3988, 0.6367, 0.6212], ["C", "2i", 0.4156, 0.7884, 0.6052], ["C", "2i", 0.4716, 0.0704, 0.2762], ["H", "2i", 0.004, 0.403, 0.255], ["H", "2i", 0.015, 0.03, 0.706], ["H", "2i", 0.101, 0.328, 0.893], ["H", "2i", 0.103, 0.254, 0.404], ["H", "2i", 0.213, 0.738, 0], ["H", "2i", 0.252, 0.173, 0.666], ["H", "2i", 0.261, 0.384, 0.728], ["H", "2i", 0.271, 0.446, 0.019], ["H", "2i", 0.423, 0.318, 0.808], ["H", "2i", 0.463, 0.971, 0.29], ["O", "2i", 0.3014, 0.5099, 0.5233], ["O", "2i", 0.4958, 0.3618, 0.2382], ["N", "2i", 0.1803, 0.0412, 0.9043], ["N", "2i", 0.2267, 0.7765, 0.3366]]}}, "measured": ["Measured at 295 K: a = 8.189 Å, b = 9.036 Å, c = 9.095 Å, α = 119.31°, β = 101.54° and γ = 90.44° (Kakehi et al., Acta Crystallographica C, 1997; COD 2005983). The relaxed volume is 6.5% smaller. In the measured cell, the relaxed fractional coordinates put every atom but H within 0.07 Å of its measured place, and every H within 0.21 Å. A measured place of H is often rough, above all where it was found with X-rays, which hardly see H and put it too near the atom that it is bonded to."], "notes_on_the_results": {"notes": ["DFT reaches this structure both by itself and after a learned potential has taken the relaxation's first steps. No distortion of lower symmetry was looked for, except any that an order of spins or orbitals brings, so the crystal may be unstable against one.", "Its volume ends 7% smaller than in the measured structure from which it began. The calculation leaves out thermal and zero-point expansion.", "The strongest bonds, judged by their lengths, form separate C₁₄H₁₀O₂N₂ groups, and the shortest contact between those is H–O at 2.27 Å. Between atoms other than H it is C–O at 2.91 Å.", "No moments survive from a start with parallel spins.", "The band gap is indirect, from the zone-boundary point k = (0.5, 0.5, −0.5) to a point near k = (−0.32, 0.07, 0.47). The least direct gap lies at the zone-boundary point k = (0.5, 0, −0.5). Here k is in the reciprocal axes of the conventional cell.", "In our tests on crystals of molecules, so narrow a gap in r²SCAN+rVV10 was typically 25 to 40% narrower than HSE06's, which may itself be too narrow."]}, "run_times": {"relaxation_and_ground_state": ["The learned potential PET-MAD, first guess at the structure, which DFT may not use (56 atoms): 24 s on 4 vCPUs (Intel Xeon).", "r²SCAN+rVV10 single point, 2 runs (56 atoms, 3×3×3 k-mesh, spin-polarised): 20 to 24 s each on 16 vCPUs (Intel Xeon).", "r²SCAN+rVV10 relaxation, 5 runs (56 atoms): from 18 s (3×3×3 k-mesh, 2 steps) to 59 s (3×3×3 k-mesh, 15 steps) on 16 vCPUs (Intel Xeon), summing to 2.9 min.", "r²SCAN+rVV10 single point with band energies, 2 runs (56 atoms, 3×3×3 k-mesh): 38 s (bands at 60 k-points) and 43 s (bands at 108 k-points) on 16 vCPUs (Intel Xeon).", "Together these used 81 vCPU-minutes."]}}